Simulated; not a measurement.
{"material": "amorphous SiO₂/largely crystalline HfO₂ with an oxide layer of 50% Ac and 50% Hg", "family": "dipole layers between amorphous silica and largely crystalline hafnia", "design": {"dopant": "Hg", "codopant": "Ac", "share": 50}, "added_cations_1e14_per_cm2": {"Ac": 3.63, "Hg": 3.63}, "method": "Learned potentials made this structure. NEP89 quenched the two films, and PET-MAD relaxed them, and then, with every mass set to 25 u, melted the middle of the stack at 5000 K, held it at 3200 K for 4.5 ps, cooled it to 1400 K in 9 ps and then to 100 K, and relaxed it. r²SCAN at 500 eV (PAW, Γ point, dipole correction) then relaxed it for up to 12 steps, towards 0.12 eV/Å. Atoms tagged 0 stayed where the potentials put them, and those tagged 2 moved as one body. The undoped stacks' and crystalline oxides' values were calculated beforehand in the DFT code, with the same PAW files. A threshold shift is the vacuum step of a blank, which is the same stack with a layer of HfO₂, less this stack's.", "check_against_measurements": "This method missed its check: for six elements, differences between mean shifts were 0.32 V off, where 0.25 was allowed and predicting no change gives 0.44. That supports a large change's direction, and not its size. The other quantities are unchecked. No measured shift was compared for Ac. No measured shift was compared for Hg.", "limits": "There is no silicon channel, gate metal or fixed charge, and the layer was put at the interface by hand. The potentials have no explicit long-range electrostatics. PET-MAD's energies favour large dipoles more than r²SCAN's do, so it probably exaggerates differences between layers. The slab's free faces can set its gap. The melt's height is fixed by an assumed volume for each oxide, which the added thickness mostly repeats.", "note": "This is one small glass. Its step scatters from glass to glass by 0.6 to 1.2 V, depending on the layer, so only the mean of many is a prediction. A state's shares are as the DFT code divides it among the atoms, and another division would give other shares.", "zero_of_the_shifts": "The blank only adds HfO₂ to HfO₂, which should shift nothing, yet its vacuum step lies 0.26 ± 0.05 V from that of the stack with no layer, for an unknown cause. So the zero of these shifts is unsure by about that much, and those from the blank were mostly more negative than the measured ones.", "r2SCAN": {"vacuum_step_hafnia_less_silica_eV": -0.704, "slab_gap_eV": 1.843, "highest_filled_state_shares": {"O": 0.89, "Si": 0.0, "Hf": 0.04, "Hg": 0.01, "Ac": 0.07}, "lowest_empty_state_shares": {"O": 0.48, "Si": 0.02, "Hf": 0.05, "Hg": 0.44, "Ac": 0.01}, "threshold_shift_V": -0.323, "largest_force_left_eV_per_angstrom": 1.174, "dopants": {"Ac": {"effective_coordination_number": 5.75, "oxygen_bond_angstrom": 2.52, "share_of_its_oxygens_on_Si": 0.18, "share_of_its_oxygens_on_Hf": 0.82}, "Hg": {"effective_coordination_number": 2.21, "oxygen_bond_angstrom": 2.085, "share_of_its_oxygens_on_Si": 0.5, "share_of_its_oxygens_on_Hf": 0.6}}, "Si_O_Si_bridges": 43, "oxygens_on_one_Si": 10, "O_O_bonds": 0}, "structure_from_the_learned_potentials": {"cell_angstrom": [10.5, 10.5, 29.0], "elements": "O Si O Si O O O O O O Si O Si O O O O Si O Si O O O Si O O Si O O O O Si Si Si O O Si O Si O O O O O O O Si Si Si O Si O Si Si O Si O O O O Si O Si Si O O O O O O Si O O Hf O O O O O O O Hf O O Hf O O Hf Hf Hf Hf O O O O O Hf O O O O O Hf O Hf Hf Hf O Hf O Hf Hf O O O Hf O Hf Hf O O O O Hf O O O O O O Hf O O Hf O O Hf O O Hf Hf O O O Hg Ac Hg O O O Ac Ac O O Hg O O Hg O O Ac O", "tags": "100011000101101101011011100110011111000111001110001001111000010000000100112112122211122211122211212112212121122112112112212212222112221121122211111111111111111111", "positions_angstrom": [[1.213, 6.2, 17.875], [8.499, 0.38, 6.259], [6.005, 5.307, 7.851], [9.253, 5.872, 6.794], [7.469, 2.276, 11.674], [7.254, 3.544, 9.313], [2.183, 1.842, 8.04], [8.112, 10.235, 7.702], [0.698, 2.908, 6.119], [6.277, 8.822, 8.86], [9.8, 2.844, 6.966], [1.061, 3.824, 9.538], [1.013, 2.252, 9.093], [5.594, 0.103, 7.232], [1.177, 1.361, 10.388], [8.784, 0.004, 11.079], [1.512, 9.627, 7.708], [6.138, 7.884, 10.169], [10.091, 1.973, 8.303], [9.156, 7.22, 9.646], [4.838, 4.065, 10.067], [7.318, 10.379, 5.247], [6.605, 0.758, 9.757], [5.43, 5.118, 11.239], [7.708, 7.444, 10.39], [7.854, 5.862, 5.962], [1.434, 7.113, 5.945], [9.489, 8.342, 12.717], [3.454, 0.662, 16.447], [1.994, 0.681, 5.679], [9.397, 4.352, 7.332], [2.72, 9.722, 16.287], [9.807, 9.297, 11.48], [1.824, 0.627, 11.663], [1.018, 5.046, 11.953], [5.178, 8.766, 11.158], [5.011, 2.874, 6.044], [5.503, 6.865, 5.744], [4.252, 7.87, 5.752], [10.039, 8.516, 10.06], [2.806, 7.943, 12.303], [0.703, 9.989, 12.019], [9.069, 6.907, 8.057], [4.816, 9.271, 5.036], [2.928, 8.393, 9.65], [4.782, 4.949, 12.697], [7.84, 3.634, 10.81], [2.5, 8.381, 8.1], [2.096, 2.129, 6.435], [8.59, 2.023, 6.236], [3.514, 8.785, 11.162], [5.71, 4.23, 5.463], [5.738, 3.947, 8.727], [0.184, 4.614, 10.667], [9.43, 3.618, 11.005], [7.331, 0.679, 11.204], [1.923, 1.662, 12.922], [1.685, 7.072, 7.564], [0.053, 6.23, 5.826], [9.991, 10.393, 5.953], [1.025, 9.971, 6.178], [5.339, 6.472, 10.351], [6.66, 10.376, 8.414], [6.28, 5.552, 6.25], [3.852, 8.416, 7.218], [5.303, 1.534, 5.162], [3.381, 3.003, 6.01], [5.571, 2.79, 7.588], [1.128, 8.597, 5.35], [5.613, 6.156, 15.509], [5.718, 0.02, 5.609], [2.946, 6.941, 5.259], [5.286, 2.356, 14.338], [0.205, 8.081, 18.044], [6.273, 9.189, 22.144], [4.094, 4.997, 20.253], [3.762, 8.483, 16.115], [6.27, 3.942, 22.146], [6.646, 0.205, 12.555], [8.023, 3.616, 23.957], [8.023, 8.868, 23.957], [4.521, 5.057, 22.439], [8.243, 2.188, 19.407], [1.119, 10.402, 20.361], [6.391, 1.223, 19.751], [9.771, 9.19, 22.141], [1.029, 1.174, 23.904], [8.021, 10.305, 22.431], [9.756, 0.822, 19.793], [2.459, 3.04, 20.082], [7.118, 1.7, 13.865], [9.775, 1.216, 21.95], [4.523, 1.174, 23.904], [2.769, 3.943, 22.146], [2.781, 3.511, 18.211], [0.169, 3.719, 16.972], [4.523, 10.304, 22.432], [1.359, 4.806, 20.298], [1.02, 3.614, 23.964], [9.749, 9.977, 18.297], [8.914, 1.185, 14.767], [6.272, 6.466, 21.954], [2.771, 7.72, 23.536], [7.939, 5.199, 20.415], [2.771, 2.467, 23.531], [1.799, 4.69, 16.644], [9.772, 2.47, 23.532], [2.04, 9.471, 17.789], [5.206, 1.452, 16.305], [1.017, 8.867, 23.958], [1.022, 5.055, 22.439], [5.058, 7.247, 17.066], [1.649, 9.756, 15.097], [2.774, 1.22, 21.944], [4.051, 7.823, 19.159], [2.666, 6.306, 19.463], [4.518, 3.614, 23.96], [4.914, 4.298, 18.448], [2.821, 9.422, 19.68], [9.775, 3.939, 22.145], [8.015, 1.177, 23.901], [3.633, 5.729, 17.603], [1.028, 6.427, 23.908], [1.02, 10.306, 22.431], [5.422, 3.44, 16.674], [2.776, 6.47, 21.952], [2.77, 9.195, 22.149], [9.771, 6.466, 21.954], [8.024, 6.426, 23.91], [4.891, 2.588, 19.607], [5.327, 4.415, 14.686], [6.27, 1.217, 21.945], [4.523, 8.864, 23.957], [6.273, 7.718, 23.536], [9.222, 7.06, 18.756], [7.927, 10.292, 20.346], [9.772, 7.722, 23.533], [6.132, 5.833, 18.331], [1.492, 7.872, 19.842], [6.27, 2.469, 23.529], [8.024, 5.056, 22.437], [4.522, 6.424, 23.914], [0.658, 5.477, 14.982], [10.117, 8.146, 16.159], [0.262, 1.385, 14.062], [9.63, 4.45, 19.071], [9.279, 4.619, 14.848], [7.431, 3.796, 14.417], [3.259, 4.258, 15.119], [6.522, 0.392, 15.25], [7.157, 7.468, 19.782], [8.244, 9.685, 16.399], [0.653, 2.37, 19.701], [3.207, 10.403, 11.324], [6.798, 7.981, 13.685], [6.616, 8.367, 17.513], [9.945, 5.941, 10.186], [2.298, 4.234, 13.288], [6.283, 0.756, 17.842], [4.553, 10.365, 20.29], [1.005, 7.78, 13.911], [7.031, 4.834, 11.512]]}, "structure_after_r2SCAN": {"cell_angstrom": [10.5, 10.5, 29.0], "elements": "O Si O Si O O O O O O Si O Si O O O O Si O Si O O O Si O O Si O O O O Si Si Si O O Si O Si O O O O O O O Si Si Si O Si O Si Si O Si O O O O Si O Si Si O O O O O O Si O O Hf O O O O O O O Hf O O Hf O O Hf Hf Hf Hf O O O O O Hf O O O O O Hf O Hf Hf Hf O Hf O Hf Hf O O O Hf O Hf Hf O O O O Hf O O O O O O Hf O O Hf O O Hf O O Hf Hf O O O Hg Ac Hg O O O Ac Ac O O Hg O O Hg O O Ac O", "tags": "100011000101101101011011100110011111000111001110001001111000010000000100112112122211122211122211212112212121122112112112212212222112221121122211111111111111111111", "positions_angstrom": [[1.179, 6.633, 17.707], [8.499, 0.38, 6.259], [6.005, 5.307, 7.851], [9.253, 5.872, 6.794], [7.314, 2.221, 11.666], [7.247, 3.488, 9.284], [2.183, 1.842, 8.04], [8.112, 10.235, 7.702], [0.698, 2.908, 6.119], [6.246, 8.821, 8.823], [9.8, 2.844, 6.966], [1.038, 3.779, 9.563], [1.006, 2.22, 9.086], [5.594, 0.103, 7.232], [1.115, 1.234, 10.308], [8.72, 0.003, 11.025], [1.512, 9.627, 7.708], [6.119, 7.869, 10.101], [10.091, 1.973, 8.303], [9.124, 7.162, 9.662], [4.839, 4.056, 10.066], [7.318, 10.379, 5.247], [6.521, 0.7, 9.791], [5.421, 5.169, 11.17], [7.67, 7.446, 10.377], [7.854, 5.862, 5.962], [1.434, 7.113, 5.945], [9.311, 8.47, 12.752], [3.445, 1.204, 16.335], [1.994, 0.681, 5.679], [9.397, 4.352, 7.332], [2.625, 10.316, 16.123], [9.74, 9.305, 11.484], [1.779, 0.636, 11.639], [0.869, 4.951, 11.969], [5.216, 8.753, 11.189], [5.011, 2.874, 6.044], [5.503, 6.865, 5.744], [4.252, 7.87, 5.752], [10.022, 8.432, 10.118], [2.922, 8.023, 12.391], [0.666, 9.974, 11.996], [9.069, 6.907, 8.057], [4.816, 9.271, 5.036], [2.94, 8.391, 9.657], [4.787, 5.202, 12.619], [7.784, 3.576, 10.788], [2.5, 8.381, 8.1], [2.096, 2.129, 6.435], [8.59, 2.023, 6.236], [3.506, 8.818, 11.154], [5.71, 4.23, 5.463], [5.738, 3.947, 8.727], [0.096, 4.518, 10.672], [9.366, 3.468, 10.996], [7.25, 0.596, 11.234], [1.877, 1.76, 12.792], [1.685, 7.072, 7.564], [0.053, 6.23, 5.826], [9.991, 10.393, 5.953], [1.025, 9.971, 6.178], [5.306, 6.483, 10.232], [6.66, 10.376, 8.414], [6.28, 5.552, 6.25], [3.852, 8.416, 7.218], [5.303, 1.534, 5.162], [3.381, 3.003, 6.01], [5.571, 2.79, 7.588], [1.128, 8.597, 5.35], [5.413, 7.111, 14.918], [5.718, 0.02, 5.609], [2.946, 6.941, 5.259], [5.291, 2.902, 14.164], [0.184, 8.532, 17.918], [6.225, 9.701, 21.957], [4.131, 5.597, 20.059], [3.644, 9.058, 15.78], [6.223, 4.455, 21.959], [6.592, 0.106, 12.628], [7.976, 4.128, 23.77], [7.975, 9.38, 23.77], [4.473, 5.569, 22.252], [8.226, 2.691, 19.246], [1.098, 10.913, 20.162], [6.409, 1.746, 19.595], [9.724, 9.703, 21.954], [0.982, 1.686, 23.717], [7.974, 10.818, 22.244], [9.73, 1.329, 19.647], [2.398, 3.496, 19.956], [7.078, 2.092, 13.769], [9.727, 1.728, 21.763], [4.476, 1.686, 23.716], [2.721, 4.456, 21.959], [2.833, 3.971, 18.09], [0.202, 4.075, 16.795], [4.476, 10.816, 22.245], [1.347, 5.3, 20.109], [0.972, 4.126, 23.777], [9.786, 10.433, 18.183], [8.825, 1.64, 14.644], [6.224, 6.979, 21.767], [2.724, 8.232, 23.349], [7.799, 5.691, 20.198], [2.724, 2.98, 23.344], [1.818, 5.072, 16.541], [9.725, 2.982, 23.345], [2.015, 9.995, 17.614], [5.18, 2.001, 16.186], [0.97, 9.38, 23.771], [0.974, 5.567, 22.252], [4.878, 7.886, 16.994], [1.544, 10.429, 14.949], [2.727, 1.733, 21.757], [4.002, 8.345, 18.816], [2.609, 6.787, 19.305], [4.47, 4.126, 23.773], [4.913, 4.851, 18.331], [2.776, 9.951, 19.534], [9.727, 4.452, 21.958], [7.967, 1.69, 23.714], [3.598, 6.21, 17.392], [0.98, 6.939, 23.721], [0.973, 10.819, 22.244], [5.475, 4.015, 16.492], [2.729, 6.982, 21.765], [2.723, 9.707, 21.962], [9.724, 6.978, 21.767], [7.976, 6.938, 23.722], [4.973, 3.155, 19.431], [5.412, 4.92, 14.616], [6.222, 1.729, 21.758], [4.476, 9.376, 23.77], [6.225, 8.23, 23.349], [9.162, 7.572, 18.572], [7.894, 10.789, 20.147], [9.725, 8.235, 23.346], [6.102, 6.401, 17.906], [1.476, 8.366, 19.667], [6.222, 2.981, 23.342], [7.976, 5.568, 22.25], [4.474, 6.936, 23.726], [0.696, 5.831, 14.842], [10.062, 8.638, 16.039], [0.218, 1.646, 13.953], [9.573, 4.954, 18.936], [9.339, 4.98, 14.712], [7.466, 4.168, 14.366], [3.347, 4.729, 15.02], [6.316, 0.768, 15.046], [7.098, 7.957, 19.664], [8.192, 10.272, 16.42], [0.622, 2.872, 19.553], [3.195, 10.426, 11.317], [5.728, 8.76, 13.737], [6.43, 8.988, 17.33], [9.789, 5.804, 10.168], [2.354, 4.541, 13.248], [6.309, 1.354, 17.634], [4.497, 10.882, 20.08], [0.949, 8.217, 14.061], [7.008, 4.815, 11.458]]}, "run_times": ["melt and quench of 2 cells with the learned potential PET-MAD, 64 runs (162 atoms): 2,187 to 12,971 s each on 4 vCPUs (AMD EPYC, Intel Xeon).", "r²SCAN relaxation, 117 runs (162 atoms): 395 to 4,771 s each on 16 vCPUs (AMD EPYC, Intel Xeon).", "HSE06 single point (162 atoms): 1,364 s on 16 vCPUs (AMD EPYC)."]}